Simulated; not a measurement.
{"formula": "PdPt6Zn2", "space_group": "C2/m", "property": "plasma frequency and Fermi velocity", "method": {"name": "r²SCAN", "program": "The DFT code and BoltzTraP2 26.3.1", "known_error": "In our tests on 28 metals, its plasma frequencies missed the measured ones by 13% in the median and were mostly too high, most of all in the magnets Fe and FeSn, at 1.7 and 2.6 times the measured."}, "notes": ["BoltzTraP2 interpolated the bands from 3161 irreducible k-points. The sums over the Fermi surface are at 300 K, without spin–orbit coupling. The plasma frequency is Drude's, unscreened. All electrons are taken to have one mean free path λ, which isn't calculated. Correlations that make electrons heavier are left out."], "structure": {"cell": {"a": 4.744, "b": 8.423, "c": 6.698, "beta": 89.63}, "sites": [["Pd", "2a", 0, 0, 0], ["Pt", "4g", 0, 0.3343, 0], ["Pt", "8j", 0.177, 0.1611, 0.6608], ["Zn", "4i", 0.3258, 0, 0.3265]], "relaxed_in": "r²SCAN", "starting_structure": "a calculated one from the Alexandria database"}, "values": {"plasma_frequency_eV": 5.38, "rms_fermi_velocity_1e5_m_per_s": 4.24, "resistivity_times_mean_free_path_1e-16_ohm_m2": 8.19, "lowest_plasma_frequency_eV": 4.73, "highest_plasma_frequency_eV": 6.29, "resistivity_times_mean_free_path_along_best_axis_1e-16_ohm_m2": 6.31, "resistivity_times_mean_free_path_along_worst_axis_1e-16_ohm_m2": 10.3}, "ground_state": {"method": "r²SCAN", "program": "dft", "energy_above_hull_meV_per_atom": 63, "magnetic_order": "none"}, "notes_on_the_results": {"notes": ["The plasma frequency is 6.29 eV at 5° from [101], 4.99 at 15° from [10−1] and 4.73 along b, with a root mean square of 5.38. On their own k-mesh, these sums have 0.91 states per eV and atom at the Fermi level.", "The resistivity times λ is 6.31 × 10⁻¹⁶ Ω m² at 3° from [101], 9.06 at 16° from [10−1] and 10.3 along b, with a harmonic mean of 8.19."]}, "run_times": {"this_property": ["r²SCAN single point with band energies, 9 runs (9 atoms, 360 k-points): from 14 s (bands at 171 k-points) to 33 s (bands at 1,053 k-points) on 16 vCPUs (AMD EPYC), summing to 3.6 min.", "BoltzTraP2, band interpolation and Boltzmann transport, 4 runs (9 atoms): from 12 s (9 bands, 1,092 irreducible k-points) to 70 s (9 bands, 3,161 irreducible k-points) on 4 vCPUs (AMD EPYC), summing to 1.8 min.", "Together these used 65 vCPU-minutes."]}}